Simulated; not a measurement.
{"formula": "Ag3Sb4Te8", "space_group": "C2/m", "property": "Bader charges", "method": {"name": "r²SCAN+rVV10, with Bader's analysis of the density", "program": "our DFT code", "known_error": "In our tests on over 100 crystals, our DFT code's and VASP's mean charges of an element differed by 0.01 e in the median, and by about 0.3 e at most, in perchlorates, where our DFT code's match a calculation with all the electrons."}, "notes": ["Sites are numbered by element in the order of the structure's list, and are given only where an element's atoms differ by 0.05 e or more.", "A Bader charge is not an oxidation state: in a salt it's usually smaller, and in an alloy it also counts how the atoms share the space.", "Our own script averages the atoms' charges, and gives any maximum of the density on a bond between two like atoms of a non-metal or metalloid to those atoms.", "Electrons between the atoms, as in an electride, count as an atom's unless the density has a maximum there.", "The values leave out spin–orbit coupling."], "structure": {"cell": {"a": 11.987, "b": 12.041, "c": 8.497, "beta": 134.65}, "sites": [["Ag", "2a", 0, 0, 0], ["Ag", "4e", 0.25, 0.25, 0], ["Sb", "2b", 0, 0.5, 0], ["Sb", "2c", 0, 0, 0.5], ["Sb", "4f", 0.25, 0.25, 0.5], ["Te", "4g", 0, 0.246, 0], ["Te", "4h", 0, 0.254, 0.5], ["Te", "4i", 0.248, 0, 0.0053], ["Te", "4i", 0.2525, 0, 0.492]], "relaxed_in": "r²SCAN+rVV10", "starting_structure": "a calculated one from the Alexandria database"}, "values": {"mean_charges_e": {"Ag": 0.21, "Sb": 0.55, "Te": -0.35}, "charges_of_unlike_sites_e": {"Sb1": 0.58, "Sb2": 0.66, "Sb3": 0.47, "Te1": -0.33, "Te2": -0.35, "Te3": -0.38, "Te4": -0.34}, "mean_basin_volumes_Å3": {"Ag": 20.8, "Sb": 25.0, "Te": 34.2}}, "ground_state": {"method": "r²SCAN+rVV10", "program": "our DFT code", "energy_above_hull_meV_per_atom": 45, "magnetic_order": "none"}, "run_times": {"this_property": ["Our DFT code, r²SCAN+rVV10 single point with Bader charges (15 atoms, 200 k-points): 41 s on 16 vCPUs (Intel Xeon)."]}}